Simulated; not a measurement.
{"formula": "Fe3Pd3Pt2", "space_group": "Pmmm", "property": "band gap", "method": {"name": "HSE06, without phonons or spin–orbit coupling", "program": "dft", "known_error": "In our tests HSE06 closed several narrow gaps, of up to 0.3 eV, and an optical one of 0.75 eV. A zero can also be false where the real crystal has a lower symmetry."}, "notes": ["The remaining notes are on the crystal's structure and ground state.", "r²SCAN puts the magnetic metals Cr, Fe and Co too low in energy beside many of their compounds, so one that has been made can seem unstable, most of all where that element is among its competing phases.", "r²SCAN can give a metal moments that are too large, or that the real one lacks, and can choose the wrong order."], "values": {"band_gap_eV": 0.0}, "structure": {"cell": {"a": 3.846, "b": 3.889, "c": 7.572}, "sites": [["Fe", "1a", 0, 0, 0], ["Fe", "1c", 0, 0, 0.5], ["Fe", "1f", 0.5, 0.5, 0], ["Pd", "1h", 0.5, 0.5, 0.5], ["Pd", "2r", 0, 0.5, 0.2423], ["Pt", "2s", 0.5, 0, 0.2412]], "relaxed_in": "r²SCAN", "starting_structure": "a calculated one from the Alexandria database"}, "ground_state": {"method": "r²SCAN", "program": "dft", "energy_above_hull_meV_per_atom": 16, "band_gap_eV": 0.0, "band_gap_with_spin_orbit_eV": 0.0, "magnetic_order": "ferromagnetic"}, "notes_on_the_results": {"notes": ["Neither spin has a gap at the Fermi level in HSE06."]}, "run_times": {"this_property": ["HSE06 single point with band energies (8 atoms, 128 k-points, bands at 7 k-points, spin-polarised): 46 s on 16 vCPUs (AMD EPYC).", "HSE06 single point (8 atoms, 128 k-points, spin-polarised): 42 s on 16 vCPUs (AMD EPYC).", "Together these used 23 vCPU-minutes."]}}